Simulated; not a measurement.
{"formula": "MnPd3", "space_group": "I4/mmm", "property": "magnetic ground state among collinear orders", "method": {"name": "r²SCAN", "program": "dft", "known_error": "On metals of V to Ni other than oxides and halides in our tests, it told rightly whether a magnet has a net moment or is an antiferromagnet in 82 of 96, made strong magnets' net moments 14% too large on average, and gave moments to 13 of 22 that have no magnetic order."}, "notes": ["The moments are spins alone, and a site's is that within a sphere whose radius is about 0.4 of its atom's shortest bond.", "A label such as Pd1 counts that element's sites, in the structure's order.", "r²SCAN can give a metal moments that are too large, or that the real one lacks, and can choose the wrong order."], "caution": "Some of these results are doubtful; see the notes after them.", "values": {"magnetic_order": "antiferromagnetic", "kind_of_order_is_decided_in_this_method": true, "net_moment_μB_per_formula_unit": 0.0, "site_moments_μB": {"Mn": [4.2, -4.2], "Pd1": [0.22, -0.22], "Pd3": [0.18, -0.18]}, "list_of_orders": [{"order": "the ground state's order (spins opposed in none of the Mn–Mn pairs at 3.86 Å, none at 3.91 Å and all at 4.81 Å)", "energy_meV_per_magnetic_atom": -44}, {"order": "spins opposed in all of the Mn–Mn pairs at 3.86 Å, none at 3.91 Å and all at 4.81 Å", "energy_meV_per_magnetic_atom": -33}, {"order": "spins opposed in none of the Mn–Mn pairs at 3.86 Å, all at 3.91 Å and half at 4.81 Å", "energy_meV_per_magnetic_atom": -2.3}, {"order": "parallel spins", "energy_meV_per_magnetic_atom": 0}]}, "structure": {"cell": {"a": 3.897, "c": 15.656}, "sites": [["Mn", "4e", 0, 0, 0.1243], ["Pd", "4c", 0, 0.5, 0], ["Pd", "4d", 0, 0.5, 0.25], ["Pd", "4e", 0, 0, 0.3749]], "relaxed_in": "r²SCAN", "starting_structure": "a measured one from the Crystallography Open Database"}, "measured": ["The measured magnetic order is antiferromagnetic, with k = (0, 0, 1), at 10 K, by neutron diffraction, on a powder (Rodic et al., Solid State Communications, 1991).", "The measured ordered moment of its Mn atoms is 4 ± 0.2 μB, by neutron diffraction, on a polycrystal (from a paper on the web site osti.gov).", "A real order can be non-collinear, or repeat over a longer distance than any of the few arrangements that are calculated.", "An ordered moment that is measured by neutrons includes the orbital part, and in an antiferromagnet is lowered by zero-point fluctuations of the spins, while a calculated one is the spin within a sphere."], "ground_state": {"method": "r²SCAN", "program": "dft", "energy_above_hull_meV_per_atom": 0}, "notes_on_the_results": {"notes": ["By their coarse meshes of k-points, the list's energies can be several meV off.", "Spins are parallel out to 3.90 Å, and opposed in all of the Mn–Mn pairs at 4.81 Å and in none at 5.51 Å. The spins form (001) layers 3.9 Å apart, two up and two down.", "This is the lowest state found from eight collinear starts. The list's distances and energies, per Mn, are from rougher runs with fewer k-points, on the structure relaxed from parallel spins. With the two compared states relaxed and with the full k-points, this state lies 35 meV per Mn below parallel spins. The list leaves out further states, from +5.7 up."]}}